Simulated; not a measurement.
{"formula": "Y7Au2Te2", "space_group": "Imm2", "property": "Mössbauer parameters", "of": {"nucleus": "197Au"}, "method": {"name": "r²SCAN", "program": "dft", "known_error": "Those of linear gold(I) were 11 to 38% too small, and those of square-planar gold(III) up to 1.9 mm/s off, most of all where the measured one is near zero. These runs use the DFT code's usual PAW data, as the ground state did."}, "notes": ["The hyperfine field rests on the calculated magnetic order, leaves out its orbital and dipolar parts, which can be as large, and isn't given as a value. It has hardly been tested at this nucleus, and may be several times off.", "Spin–orbit coupling is left out, which can move the gradients at and beside Au and Te. In our tests it moved some heavy elements' by next to nothing, and Bi's in Bi₂Se₃ by over half.", "The gradients are those of the magnetic state, whose order, uneven filling of the orbitals or slight distortion can give a site a gradient or an asymmetry that the structure's symmetry forbids.", "The line was fitted to shifts from −1.47 to +2.45 mm/s, so one outside that range may be further off."], "caution": "The crystal's structure or ground state is in some doubt; see the notes after the results.", "values": {"sites": {"Au": {"isomer_shift_mm_per_s": null, "quadrupole_splitting_mm_per_s": 1.88, "Vzz_1e21_V_per_m2": 17.3, "asymmetry": 0.43, "Vzz_axis": "along a", "contact_hyperfine_field_T": null}}}, "structure": {"cell": {"a": 4.055, "b": 15.597, "c": 9.822}, "sites": [["Y", "2a", 0, 0, 0], ["Y", "4d", 0, 0.1252, 0.4125], ["Y", "4d", 0, 0.3153, 0.6195], ["Y", "4d", 0, 0.3588, 0.2611], ["Au", "4d", 0, 0.2383, 0.9223], ["Te", "2a", 0, 0, 0.6627], ["Te", "2b", 0, 0.5, 0.7568]], "relaxed_in": "r²SCAN", "starting_structure": "a calculated one from the Materials Cloud three-dimensional crystals database, as copied in the data set Massive Atomic Diversity"}, "ground_state": {"method": "r²SCAN", "program": "dft", "energy_above_hull_meV_per_atom": 0, "magnetic_order": "ferromagnetic"}, "notes_on_the_results": {"notes": ["The parameters are for atoms at rest. Velocities are for the γ ray of 77.3 keV. The splitting has the sign of eQVzz, for the ground level's tabulated quadrupole moment Q of +547 mb (Stone, IAEA, INDC(NDS)-0833, 2021).", "At Au the isomer shift comes out as +6.84 mm/s.", "At Au the calculation gives a contact hyperfine field of +8.0 T, counted as positive along the crystal's net spin moment.", "By Löwdin's projections in the DFT code, Au's d orbitals hold 9.50 electrons, and dxy + dx²−y² − (dxz + dyz)/2 − dz² is +0.02, with z along the axis of Vzz. These counts move charge from anions to cations, so they compare only between sites with like neighbours, and to about 0.03 electron. A positive imbalance makes Vzz more positive, but uneven p orbitals, which aren't counted, often outweigh it.", "The isomer shift is against a source in Pt, from the density at the nucleus by a straight line that is fitted to the measured shifts of 12 sites. It misses those by nearly a fifth of their range, so the shift isn't given as a value.", "The remaining notes are on the crystal's structure and ground state.", "Learned potentials relaxed some other structures of this formula and put them higher, and DFT didn't calculate them, so one may still be lower.", "DFT often gives a metal weak moments that the real one lacks, so this one's may not be real."]}, "run_times": {"this_property": ["r²SCAN single point with electric field gradients (11 atoms, 640 k-points, spin-polarised): 5.6 min on 16 vCPUs (Intel Xeon).", "r²SCAN single point with electric field gradients on a coarser k-mesh as a check (11 atoms, 288 k-points, spin-polarised): 4.4 min on 4 vCPUs (Intel Xeon).", "r²SCAN single point (11 atoms, 288 k-points, spin-polarised): 64 s on 16 vCPUs (AMD EPYC).", "Together these used 2.1 vCPU-hours."]}}